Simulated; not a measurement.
{"formula": "BaPtZnSn2", "space_group": "P4/nmm", "property": "Mössbauer parameters", "of": {"nucleus": "119Sn"}, "method": {"name": "r²SCAN", "program": "dft", "known_error": "In our tests its isomer shifts missed 27 measured ones by 0.12 mm/s on average, and its splittings were typically a quarter off, and too large for tin(II)."}, "notes": ["The parameters are for atoms at rest. Velocities are for the γ ray of 23.87 keV. The splitting has the sign of eQVzz, for the excited level's tabulated quadrupole moment Q of −132 mb (Stone, IAEA, INDC(NDS)-0833, 2021). A site's number counts its element's sites in the structure's order.", "The isomer shift is against CaSnO₃ or SnO₂, from the density at the nucleus by a straight line that is fitted to the measured shifts of 27 sites. How well it ranks similar crystals hasn't been tested.", "Spin–orbit coupling is left out, which can move the gradients at and beside Pt and Sn. In our tests it moved some heavy elements' by next to nothing, and Bi's in Bi₂Se₃ by over half."], "structure": {"origin_choice": 2, "cell": {"a": 4.729, "c": 11.114}, "sites": [["Ba", "2c", 0.25, 0.25, 0.2479], ["Pt", "2c", 0.25, 0.25, 0.6196], ["Zn", "2a", 0.75, 0.25, 0], ["Sn", "2b", 0.75, 0.25, 0.5], ["Sn", "2c", 0.25, 0.25, 0.8629]], "relaxed_in": "r²SCAN", "starting_structure": "a guess, made by putting other elements into another crystal's structure, and relaxing or resizing it with learned potentials"}, "values": {"sites": {"Sn1": {"isomer_shift_mm_per_s": 1.79, "quadrupole_splitting_mm_per_s": 0.77, "Vzz_1e21_V_per_m2": -9.28, "asymmetry": 0, "Vzz_axis": "along c"}, "Sn2": {"isomer_shift_mm_per_s": 1.95, "quadrupole_splitting_mm_per_s": -0.09, "Vzz_1e21_V_per_m2": 1.04, "asymmetry": 0, "Vzz_axis": "along c (towards a neighbouring Pt)"}}, "mean_isomer_shift_mm_per_s": 1.87}, "ground_state": {"method": "r²SCAN", "program": "dft", "energy_above_hull_meV_per_atom": 0, "magnetic_order": "none"}, "notes_on_the_results": {"notes": ["At Sn2, a coarser mesh of k-points changes the quadrupole splitting by 0.02 mm/s.", "By Löwdin's projections, Sn1's valence shell holds 1.40 s and 2.65 p electrons, of which the p orbital along the axis of Vzz holds 0.98 electrons, and the two across it 0.83 each on average; Sn2's valence shell holds 1.52 s and 3.35 p electrons, of which the p orbital along the axis of Vzz holds 1.08 electrons, and the two across it 1.14 each on average. These counts move charge from anions to cations, so they compare only between sites with like neighbours, and to about 0.03 electron. In our tests an imbalance of under 0.2 electron followed the gradient poorly. In a few test crystals an s electron was worth about +3.6 mm/s of shift, and a p electron −0.4."]}, "run_times": {"this_property": ["r²SCAN single point with electric field gradients, 2 runs (10 atoms): 12 s (768 k-points) and 21 s (1,620 k-points) on 16 vCPUs (AMD EPYC).", "r²SCAN single point (10 atoms, 384 k-points): 30 s on 4 vCPUs (AMD EPYC).", "Together these used 11 vCPU-minutes."]}}